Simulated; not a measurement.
{"fragment": "Ti(CH3)Cl3", "formula": "TiCH3Cl3", "face": "C49-TiSi₂(021)", "about": "Part of a network of reactions for the thermal atomic layer deposition of TiSi2 on itself. The slab was cut from the crystal at rev-vdW-DF2's lattice (a = 3.537, b = 13.585, c = 3.572 Å), and is 8.6 Å thick, with its lowest 56% of atoms held and Si outermost. In rev-vdW-DF2 it had the lowest surface energy, by only 0.1%, of 34 endings of 9 low-index faces that aren't polar, each in its smallest cell, at chemical potentials midway between those of the film's equilibria with its two neighbouring solids. In rev-vdW-DF2's tests of this slab with Cl, CO and an adatom, a finer k-mesh than the energies' moved an energy of adsorption by up to 0.010 eV (0.7%), a wider cell (where the site was the same) by 0.01 eV (0.8%), and more held layers by 0.04 eV (3.3%), where the percentages are of those energies' mean size. By rev-vdW-DF2's static energies this ending would take up more Si even at the film's Si-poor limit, so a lone fragment here binds to a face that would probably be partly covered. The solid TiSi2 of a cycle's reactions is the usual form, against which this one's static energy is -0.015 eV an atom in rev-vdW-DF2. The film is taken to be this form of the crystal, though it may grow in another, or be amorphous.", "method": "Plane-wave PAW DFT. rev-vdW-DF2 made the structures and vibrations, from starts that learned potentials proposed, and r²SCAN+rVV10, optB88-vdW and RPBE are single points on those structures. optB88-vdW is close kin to rev-vdW-DF2, so their agreement shows little, and RPBE has no dispersion, so it binds large fragments too weakly. A star marks what is adsorbed. Each fragment is alone in its cell on a clean face, where a film that grows is crowded and rough. Energies are electronic, with no zero-point energy unless they say so. The slab is Ti30Si60, with its lowest 50 atoms held, in a cell of 1.36 nm² by 27.5 Å, with a dipole correction. Its k-mesh is 2×2 shifted for structures and 3×3 for energies, which are extrapolated from a Gaussian smearing of 0.2 eV. Each energy had a search for lower electronic states. rev-vdW-DF2's also tested for a magnet, and the other methods have spin only where it found one. Free molecules and solids were relaxed in rev-vdW-DF2 too, in cells and meshes of their own, and each method has one cutoff for them and the slab. Atoms count as bonded within 1.22 times the sum of their covalent radii plus 0.1 Å, and hollows of different stacking aren't told apart. Wavenumbers are with the slab held still, so by the reduced mass the stretch of a bond to one of its atoms is too low, by up to about half where that atom is much the lighter.", "search": "The learned potential PET-MAD relaxed 112 starts, which were made by bringing the free molecule down onto the face, so a form that lies behind a barrier isn't among them. It then tried 96 changes to the lowest. Another learned potential relaxed 144 more starts. DFT relaxed 5 of the proposed structures. Its metal stayed off the slab. ", "known_errors": ["Against 9 binding energies of H, O and small molecules on Ru, Rh and Ir, derived from measurements, the mean absolute error was 0.33 eV (29% of the mean size) in rev-vdW-DF2, 0.49 (43%) in r²SCAN+rVV10, 0.33 (29%) in optB88-vdW and 0.29 (25%) in RPBE. In rev-vdW-DF2, all of them were too strong. RPBE's error is mostly that of NH₃ and two alkanes, which it binds too weakly or not at all. In rev-vdW-DF2, 7 differences between them of over 0.2 eV (0.61 on average) were 25% off, and 100% had the right sign. So rev-vdW-DF2 missed our pass mark (0.2 eV and 25%, with differences under 50% off and 85% right in sign). Trends between faces are barely tested. No measured case had a halogen, a precursor or a large ligand, or was on Mo or a compound.", "In all 26 whole reactions that were checked against tabulated enthalpies (of metal halides, carbonyls and RuO₄), all four methods put the way from the gaseous precursor to the film too far uphill, by a mean 1.6 to 1.9 eV a molecule (47% to 57% of the mean size). Their spread doesn't show this error, and how it's shared among the steps is unknown.", "A random 75 early fragments were searched again, about three times as hard and from another seed. In rev-vdW-DF2 that found a state over 0.1 eV lower (3% of a mean formation energy) in 6 of them, by at most 0.8 eV. The larger ones among them had had about 50 to 65 starts on PET-MAD, where later ones have 112."], "adsorption_energy_eV": {"reaction": "Ti(CH3)Cl3(g) → Ti(CH3)Cl3*", "rev-vdW-DF2": -0.45, "r²SCAN+rVV10": -0.47, "optB88-vdW": -0.57, "RPBE": 0.28, "range": "0.85 eV, 192% of their mean size (0.12 eV without RPBE)", "signs": "differ, but only by RPBE's"}, "formation_energy_eV": {"reaction": "Ti(solid) + CH4(g) + 3 HCl(g) → Ti(CH3)Cl3* + 2 H2(g)", "rev-vdW-DF2": -3.38, "r²SCAN+rVV10": -3.63, "optB88-vdW": -3.74, "RPBE": -2.55, "range": "1.19 eV, 36% of their mean size (0.36 eV without RPBE)", "signs": "agree"}, "desorption": {"about": "Whole, by detailed balance with an ideal gas, assuming that every collision sticks with no barrier, on 15 sites a nm². It may react sooner. The adsorbate's atoms vibrate harmonically on a rigid slab, with imaginary modes and those under 50 cm⁻¹ raised to that, which understates the entropy of what is loosely bound.", "°C": [200, 300, 400], "rev-vdW-DF2_zero_point_change_on_adsorbing_eV": 0.02, "free_energy_of_adsorption_at_10_Pa_eV": {"rev-vdW-DF2": [0.78, 1.01, 1.25], "r²SCAN+rVV10": [0.75, 0.99, 1.22], "optB88-vdW": [0.65, 0.89, 1.13]}, "log10_rate_constant_per_s": {"rev-vdW-DF2": [12.0, 12.7, 13.1], "r²SCAN+rVV10": [11.8, 12.4, 12.9], "optB88-vdW": [10.7, 11.6, 12.2], "range": [1.3, 1.1, 0.9]}, "unbound_at_this_structure_or_too_weakly_bound_for_a_rate_in": ["RPBE"]}, "in_rev-vdW-DF2": {"bonded": "no bond to the slab", "bonds_to_the_slab_Å": "none, and the nearest contact is 3.64 Å", "own_bonds_Å": {"Ti1–C2": 2.05, "C2–H3": 1.1, "C2–H4": 1.1, "C2–H5": 1.1, "Ti1–Cl6": 2.2, "Ti1–Cl7": 2.2, "Ti1–Cl8": 2.2}, "bader_charge_e": -0.11, "bader_charges_e": {"Ti1": 1.86, "C2": -0.41, "H3": 0.03, "H4": 0.03, "H5": 0.03, "Cl6": -0.55, "Cl7": -0.55, "Cl8": -0.55}, "work_function_eV": {"clean": 4.95, "with_it": 4.74}, "largest_move_of_a_slab_atom_Å": 0.02, "wavenumbers_cm-1": "11 13 21 31 40 45 98 100 111 150 153 185 358 443 445 521 522 531 1095 1354 1355 2925 3025 3027", "poses_and_their_eV_above_it_on_the_structures_mesh": [["no bond to the slab", 0.0], ["no bond to the slab", 0.03]], "structure_Å": "Ti1 0.00 0.00 3.35; C2 -0.07 -0.07 5.40; H3 -0.42 0.90 5.77; H4 0.94 -0.29 5.77; H5 -0.77 -0.87 5.70; Cl6 1.43 1.63 2.99; Cl7 0.70 -2.03 2.86; Cl8 -2.10 0.42 2.85"}, "run_times": ["a search for a fragment's poses with the learned potential PET-MAD (98 atoms): 825 s on 16 vCPUs (Intel Xeon).", "relaxations with a learned potential, and not DFT (98 atoms): 13 s on one shared H100.", "rev-vdW-DF2 relaxation of a slab, 7 runs (90 to 98 atoms): 52 to 526 s each on 16 vCPUs (AMD EPYC, Intel Xeon).", "rev-vdW-DF2 single point on a slab, with a search for lower electronic states, 3 runs (90 to 98 atoms): 22 to 370 s each on 16 vCPUs (AMD EPYC).", "r²SCAN+rVV10 single point on a slab, with a search for lower electronic states, 2 runs (90 to 98 atoms): 124 to 388 s each on 16 vCPUs (AMD EPYC, Intel Xeon).", "optB88-vdW single point on a slab, with a search for lower electronic states, 2 runs (90 to 98 atoms): 68 to 78 s each on 16 vCPUs (AMD EPYC, Intel Xeon).", "RPBE single point on a slab, with a search for lower electronic states, 2 runs (90 to 98 atoms): 38 to 135 s each on 16 vCPUs (AMD EPYC, Intel Xeon).", "rev-vdW-DF2 force constants of an adsorbate by finite differences in the DFT code, 2 runs (98 atoms): 1,087 to 1,329 s each on 16 vCPUs (Intel Xeon)."]}